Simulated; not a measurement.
{"formula": "RbTa2Se4", "space_group": "C2/m", "property": "plasma frequency and Fermi velocity", "method": {"name": "r²SCAN+rVV10", "program": "The DFT code and BoltzTraP2 26.3.1", "known_error": "In our tests on 28 metals, its plasma frequencies missed the measured ones by 13% in the median and were mostly too high, most of all in the magnets Fe and FeSn, at 1.7 and 2.6 times the measured."}, "notes": ["BoltzTraP2 interpolated the bands from 2224 irreducible k-points. The sums over the Fermi surface are at 300 K, without spin–orbit coupling, averaged over magnetic domains. The plasma frequency is Drude's, unscreened. All electrons are taken to have one mean free path λ, which isn't calculated. Correlations that make electrons heavier are left out.", "These are the figures of the magnetic order that is given, and can change much with that order."], "caution": "Some of these results are doubtful; see the notes after them.", "structure": {"cell": {"a": 16.934, "b": 3.571, "c": 6.181, "beta": 102.66}, "sites": [["Rb", "2a", 0, 0, 0], ["Ta", "4i", 0.253, 0, 0.3026], ["Se", "4i", 0.1401, 0, 0.5263], ["Se", "4i", 0.3319, 0, 0.9669]], "relaxed_in": "r²SCAN+rVV10", "starting_structure": "a calculated one from the Alexandria database"}, "values": {"plasma_frequency_eV": 1.07, "rms_fermi_velocity_1e5_m_per_s": 2.05, "resistivity_times_mean_free_path_1e-16_ohm_m2": 104, "lowest_plasma_frequency_eV": 0.51, "highest_plasma_frequency_eV": 1.63, "resistivity_times_mean_free_path_along_best_axis_1e-16_ohm_m2": 54.8, "resistivity_times_mean_free_path_along_worst_axis_1e-16_ohm_m2": 268}, "ground_state": {"method": "r²SCAN+rVV10", "program": "dft", "energy_above_hull_meV_per_atom": 73, "magnetic_order": "antiferromagnetic"}, "notes_on_the_results": {"notes": ["The plasma frequency is 1.63 eV along b, 0.73 at 9° from c and 0.51 at 9° from the normal to the bc plane, with a root mean square of 1.07. On their own k-mesh, these sums have 0.27 states per eV and atom at the Fermi level.", "The resistivity times λ is 54.8 × 10⁻¹⁶ Ω m² along b, 149 at 12° from c and 268 at 12° from the normal to the bc plane, with a harmonic mean of 104.", "In this method it has few carriers, whose number rests on a slight overlap of the bands, so these figures are only rough.", "The remaining notes are on the crystal's structure and ground state.", "The crystal lies 73 meV per atom above another structure of this formula, one from our own calculations in space group P-6m2.", "Only some starts reach its moments, and DFT often gives such a metal moments that the real one lacks, so this one's may not be real.", "In its magnetic order, a distortion strains the crystal by up to 0.2% and shifts atoms by up to 0.03 Å, which is averaged out in the structure that is given."]}, "run_times": {"this_property": ["r²SCAN+rVV10 single point with band energies, 9 runs (14 atoms, 288 k-points, spin-polarised): from 1.9 min (bands at 320 k-points) to 4.4 min (bands at 741 k-points) on 16 vCPUs (Intel Xeon), summing to 26 min.", "BoltzTraP2, band interpolation and Boltzmann transport, 4 runs (14 atoms, 8 bands): from 2 s (123 irreducible k-points) to 19 s (2,224 irreducible k-points) on 4 vCPUs (AMD EPYC), summing to 27 s.", "Together these used 7.0 vCPU-hours."]}}